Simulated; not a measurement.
{"formula": "BaAu5Ga3", "space_group": "Cmcm", "property": "optical response and colour of a metal", "method": {"name": "r²SCAN", "program": "dft", "known_error": "In our tests on 21 metals, its reflectance near 633 nm missed the measured one by 4 percentage points in the median, but by 19 to 28 in copper, TiN and AuAl₂, and in an earlier test by 38 in VN."}, "notes": ["The spectrum is that of independent particles, without local fields or spin–orbit coupling. The free electrons' damping isn't calculated, but taken as 0.1 eV. The transitions between bands are smeared by 0.1 eV, and their lifetimes, which would smooth peaks and dips, are left out.", "A reflectance is a flat surface's at normal incidence, and the colour is that of its mirror reflection in daylight. They and ε are means over polarisations. The film is free-standing and has that mean ε, and the sunlight is AM1.5G. The sphere is far smaller than the wavelength, and a value for a range is a mean over photon energy.", "r²SCAN puts the filled d bands of Au too high, so any transitions from them begin too low, in a true metal by some tenths of an eV.", "The lowest plasmon is taken as the first energy at which ε₁ rises through zero with an ε₂ under 2, or under 5 if that zero is sharp. The strongest peak of energy loss can lie far higher. Over 8 eV ε₁ often grazes zero, so the plasmon can be many eV wide, and another zero could have counted. Its energy hasn't been tested against measurement."], "structure": {"cell": {"a": 4.149, "b": 13.463, "c": 13.519}, "sites": [["Ba", "4c", 0, 0.1663, 0.25], ["Au", "4a", 0, 0, 0], ["Au", "8f", 0, 0.1983, 0.5803], ["Au", "8f", 0, 0.4673, 0.1496], ["Ga", "4c", 0, 0.888, 0.25], ["Ga", "8f", 0, 0.3767, 0.5318]], "relaxed_in": "r²SCAN", "starting_structure": "a calculated one from the Alexandria database"}, "values": {"unscreened_plasma_energy_of_free_electrons_eV": 3.86, "least_unscreened_plasma_energy_over_polarisations_eV": 3.31, "polarisation_of_plasmon_and_onset": "along a", "lowest_plasmon_eV": 10.88, "interband_onset_eV": null, "reflectance_percent": {"450 nm": 57, "550 nm": 63, "633 nm": 66, "650 nm": 67}, "permittivity_at_633_nm": {"ε1": -11, "ε2": 17}, "interband_ε2": {"0.5 eV": 74, "0.75 eV": 55, "1 eV": 47, "1.25 eV": 40, "1.5 eV": 33, "2 eV": 16, "3 eV": 8.4, "5 eV": 5.5}, "plasmonic_quality_−ε1/ε2_at_633_nm": 0.65, "colour_CIELAB": {"L*": 83, "a*": 1, "b*": 6, "C*": 6}, "sunlight_absorbed_by_an_opaque_piece_percent": 34, "daylight_through_a_10_nm_film_percent": 28, "width_of_hyperbolic_range_eV": 0.0, "absorption_of_a_small_sphere_in_water_um2_per_um3": {"400 to 700 nm": 21, "700 to 1350 nm": 3.9}, "mean_interband_ε2_from_800_to_2500_nm": 48}, "ground_state": {"method": "r²SCAN", "program": "dft", "energy_above_hull_meV_per_atom": 25, "magnetic_order": "none"}, "notes_on_the_results": {"notes": ["The free electrons' plasma energy is 3.86 eV (4.5 along a, 3.3 along b and 3.7 along c). The plasmon is given for light polarised along a, where the crystal conducts best. That polarisation's ε₁ first rises through zero at 3.92 eV, but with an ε₂ of 7.0 that is too damped to count as a plasmon. The lowest zero that is sharp, or has little loss, is the plasmon at 10.88 eV.", "For light polarised along a, the ε₂ of the transitions between bands is already over 1 at 0.3 eV, the lowest energy that is looked at, so no onset is given. A clear window, in which it stays under 1 just above the plasmon, is looked for only where the plasmon lies under 5 eV.", "At 633 nm, by axis, ε is −11 + 19i along a, −16 + 16i along b and −6.6 + 17i along c. Depending on the polarisation, it reflects 66% along a, 73% along b and 60% along c, a contrast of 14 points by the unrounded values.", "The absorption of a small sphere of it in water has no strong, clear peak between 0.5 and 5 eV, but rises to 91 μm² per μm³ by 5 eV. The sphere's plasmon needs ε₁ near −3.5 and a small ε₂.", "From 0.78 eV to 1.29 eV, ε₁ is negative for one polarisation and positive for another, and that is the widest of several such stretches. But to count as hyperbolic it has to be larger in size than ε₂ in both, and no such range is 0.05 eV wide. Within that stretch it comes nearest at 1.16 eV, where ε is −20 + 39i along a, 8.1 + 47i along b and −18 + 37i along c."]}, "run_times": {"this_property": ["r²SCAN single point with independent-particle optics (18 atoms, 192 k-points, 265 bands, k·p interpolation between the k-points): 2.2 min on 16 vCPUs (Intel Xeon)."]}}